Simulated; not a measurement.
{"formula": "CaAuBi2", "space_group": "I4/mmm", "property": "Bader charges", "method": {"name": "r²SCAN+rVV10, with Bader's analysis of the density", "program": "our DFT code", "known_error": "In our tests on over 100 crystals, our DFT code's and VASP's mean charges of an element differed by 0.01 e in the median, and by about 0.3 e at most, in perchlorates, where our DFT code's match a calculation with all the electrons."}, "notes": ["Sites are numbered by element in the order of the structure's list, and are given only where an element's atoms differ by 0.05 e or more.", "A Bader charge is not an oxidation state: in a salt it's usually smaller, and in an alloy it also counts how the atoms share the space.", "Our own script averages the atoms' charges, and gives any maximum of the density on a bond between two like atoms of a non-metal or metalloid to those atoms.", "Electrons between the atoms, as in an electride, count as an atom's unless the density has a maximum there.", "The values leave out spin–orbit coupling."], "structure": {"cell": {"a": 4.651, "c": 19.431}, "sites": [["Ca", "4e", 0, 0, 0.1353], ["Au", "4d", 0, 0.5, 0.25], ["Bi", "4c", 0, 0.5, 0], ["Bi", "4e", 0, 0, 0.345]], "relaxed_in": "r²SCAN+rVV10", "starting_structure": "a calculated one from the Alexandria database"}, "values": {"mean_charges_e": {"Ca": 1.38, "Au": -0.77, "Bi": -0.31}, "charges_of_unlike_sites_e": {"Bi1": -0.47, "Bi2": -0.15}, "mean_basin_volumes_Å3": {"Ca": 14.3, "Au": 25.2, "Bi": 32.8}}, "ground_state": {"method": "r²SCAN+rVV10", "program": "our DFT code", "energy_above_hull_meV_per_atom": 100, "magnetic_order": "none"}, "notes_on_the_results": {"notes": ["The remaining notes are on the crystal's structure and ground state.", "Spin–orbit coupling takes the ground state's density of states at the Fermi level from 0.47 to 0.33 per eV per atom."]}, "run_times": {"this_property": ["Our DFT code, r²SCAN+rVV10 single point with Bader charges (8 atoms, 512 k-points): 36 s on 4 vCPUs (AMD EPYC)."]}}